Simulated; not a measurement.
{"formula": "Sn4SeS3", "space_group": "Pm", "property": "effective masses", "method": {"name": "r²SCAN+rVV10 without spin–orbit coupling or phonons, as the bare bands' conductivity masses, averaged over each edge's carriers at 300 K", "program": "The DFT code and BoltzTraP2 26.3.1", "known_error": "In our tests against HSE06 with spin–orbit coupling, r²SCAN's mean masses were 8% off for the electrons of 12 semiconductors and 13% off for the holes of nine, which were mostly too light."}, "notes": ["The layers lie in the ab plane.", "A carrier's mass is the harmonic mean over directions.", "The distance to the next band is the least at one k-point, among the states within 0.1 eV of the edge.", "Spin–orbit coupling on its heavy atoms can change the masses markedly.", "Coordinates of k are in the reciprocal axes of the conventional cell."], "caution": "The crystal's structure or ground state is in some doubt; see the notes after the results.", "structure": {"cell": {"a": 4.498, "b": 3.996, "c": 11.243, "beta": 90.02}, "sites": [["Sn", "1a", 0, 0, 0], ["Sn", "1a", 0.2268, 0, 0.5114], ["Sn", "1b", 0.4645, 0.5, 0.2675], ["Sn", "1b", 0.7296, 0.5, 0.7713], ["Se", "1a", 0.8785, 0, 0.2418], ["S", "1a", 0.3499, 0, 0.7413], ["S", "1b", 0.3758, 0.5, 0.0357], ["S", "1b", 0.8476, 0.5, 0.543]], "relaxed_in": "r²SCAN+rVV10", "starting_structure": "a calculated one from the Open Quantum Materials Database"}, "values": {"electron_mass_mₑ": 0.27, "electron_masses_by_direction_mₑ": {"along b": 0.2, "at 2° from a": 0.23, "at 2° from the normal to the ab plane": 0.57}, "electron_mass_within_layers_mₑ": 0.21, "electron_density_of_states_mass_mₑ": 0.48, "effective_density_of_conduction_states_at_300_K_per_cm3": 8.3e+18, "conduction_bottom_at": "near k = (0, 0.33, 0)", "distance_to_the_next_conduction_band_eV": 0.66, "hole_mass_mₑ": 0.58, "hole_masses_by_direction_mₑ": {"along b": 0.28, "along a": 0.64, "along c": 29}, "hole_mass_within_layers_mₑ": 0.39, "hole_density_of_states_mass_mₑ": 1.4, "effective_density_of_valence_states_at_300_K_per_cm3": 4e+19, "valence_top_at": "near k = (0.47, 0, −0.09)", "distance_to_the_next_valence_band_eV": 0.25}, "ground_state": {"method": "r²SCAN+rVV10", "program": "dft", "energy_above_hull_meV_per_atom": 4, "magnetic_order": "none"}, "notes_on_the_results": {"notes": ["The remaining notes are on the crystal's structure and ground state.", "At its size, the gap in r²SCAN+rVV10 is typically 20 to 40% too narrow, by our tests, and can be under half the real one."]}, "run_times": {"this_property": ["r²SCAN+rVV10 single point with band energies, 5 runs (8 atoms, 100 k-points): from 7 s (bands at 80 k-points) to 18 s (bands at 320 k-points) on 16 vCPUs (AMD EPYC), summing to 66 s.", "r²SCAN+rVV10 single point with band energies (8 atoms, 100 k-points, bands at 2 k-points): 15 s on 4 vCPUs (AMD EPYC).", "BoltzTraP2, band interpolation and Boltzmann transport (8 atoms, 4 bands, 582 irreducible k-points): 9 s on 4 vCPUs (AMD EPYC).", "Together these used 19 vCPU-minutes."]}}